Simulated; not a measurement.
{"formula": "V12MnAl3", "space_group": "Pmmm", "property": "orbital make-up of the electronic states", "method": {"name": "r²SCAN, with Löwdin's projections of the states", "program": "our DFT code", "known_error": "In our tests on 61 crystals, our DFT code and VASP agreed within 0.05 eV on a centre and 1 point on a share nine times in ten, but another choice of orbitals often changes a share by 10 to 60% of itself, and typically moves a centre by 0.1 eV, or by 0.3 for an early metal's d and 0.7 for a metal's p."}, "notes": ["Our DFT code projects the states on free atoms' orbitals, made orthogonal by Löwdin's method, and our own script averages over energy, so counts and shares are approximate.", "A shell's centre is the mean energy of the middle 80% of its filled states, over all its element's atoms, and its marks are the means around their 10% and 90% points. Its count includes its share of the bonds, so a formally empty shell has one too.", "Energies are from the Fermi level, and states are counted down to −12 eV, or −17 for V 3d and Al 3p. A shell may have gaps between its marks, so its centre is a mean and needn't be a level. Weight in a distant band can pull a mark far out, and the centre too.", "Densities of states are of both spins, and are converged to about 5%, except beside narrow peaks and in dips. Those at the Fermi level are averaged over about 0.1 eV, so beside a steep edge they take in its tail.", "The rest of the states lies in shells that aren't named, such as most elements' outer s, or in no orbital, as between the atoms. Most metals' empty p shells aren't projected on, so their neighbours' counts and shares take in part of that weight.", "The remaining notes are on the crystal's structure and ground state.", "r²SCAN can give a metal moments that are too large, or that the real one lacks, and can choose the wrong order."], "structure": {"cell": {"a": 4.755, "b": 4.778, "c": 9.505}, "sites": [["V", "2i", 0.2557, 0, 0], ["V", "2j", 0.2526, 0, 0.5], ["V", "2r", 0, 0.5, 0.1204], ["V", "2r", 0, 0.5, 0.3738], ["V", "4v", 0.5, 0.256, 0.2447], ["Mn", "1f", 0.5, 0.5, 0], ["Al", "1h", 0.5, 0.5, 0.5], ["Al", "2q", 0, 0, 0.2502]], "relaxed_in": "r²SCAN", "starting_structure": "a calculated one from the Alexandria database"}, "values": {"filled_shells": {"V 3d": {"electrons_per_atom": 4.0, "centre_eV": -1.48, "lower_mark_eV": -3.3, "upper_mark_eV": -0.3}, "Mn 3d": {"electrons_per_atom": 5.7, "centre_eV": -2.39, "lower_mark_eV": -3.4, "upper_mark_eV": -0.8}, "Al 3p": {"electrons_per_atom": 2.6, "centre_eV": -2.66, "lower_mark_eV": -4.7, "upper_mark_eV": -0.9}}, "states_at_the_fermi_level_per_eV_per_atom": 0.82, "mean_states_per_eV_per_atom_in_ranges_from_the_fermi_level": {"−1.5 to 0 eV": 1.31, "−0.3 to 0 eV": 1.05, "0 to 0.3 eV": 0.86, "0 to 1.5 eV": 0.85}, "shares_at_the_fermi_level_percent": {"V 3d": 86, "Al 3p": 3, "Mn 3d": 2, "the rest": 9}, "states_at_the_fermi_level_per_eV_per_atom_of_its_element": {"V 3d": 0.94, "Mn 3d": 0.28, "Al 3p": 0.15}}, "ground_state": {"method": "r²SCAN", "program": "our DFT code", "energy_above_hull_meV_per_atom": 77, "magnetic_order": "ferrimagnetic"}, "notes_on_the_results": {"notes": ["Within 1.5 eV of the Fermi level the density of states, per eV and atom and averaged over about 0.1 eV, is highest (1.50) at −1.10 eV. It stays above half of that from −2.28 to +0.88 eV, which reaches beyond those 1.5 eV. Within 1.5 eV of the Fermi level it is lowest (0.69) at +1.15 eV."]}, "run_times": {"this_property": ["Our DFT code, r²SCAN single point with density of states (16 atoms, 256 k-points, 1,372-point k-mesh for the density of states, spin-polarised): 2.1 min on 16 vCPUs (AMD EPYC)."]}}